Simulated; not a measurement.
{"conductor": "Ru (hcp)", "grain_boundary": "asymmetric 70° boundary (10 -6 -4 1)/(8 -6 -2 -9)", "guest": "N", "series": ["N at the asymmetric 70° boundary (10 -6 -4 1)/(8 -6 -2 -9) of Ru (hcp)", "1.99 guests per nm² at the asymmetric 70° boundary (10 -6 -4 1)/(8 -6 -2 -9) of Ru (hcp)"], "method_of_the_energies": "Plane-wave PAW DFT in our DFT code, at 0 K, without vibrations or spin–orbit coupling. The periodic cell has 240 atoms, and two boundaries about 16 Å apart, which an inversion makes alike. r²SCAN relaxed its atoms (to 0.015 eV/Å, on a coarser mesh, and without the program's test for saddles) and its third vector. The energies are single points on a mesh of 20 k-points in the whole zone, in a single layer along the normal, with a Gaussian smearing of 0.15 eV extrapolated to none, and with the search for lower electronic states on. Those in PBEsol and RPBE are on r²SCAN's structures, scaled evenly to each method's own bulk volume. The plane waves fade out smoothly around 540 eV in r²SCAN, 510 eV in PBEsol and 510 eV in RPBE. The segregation energy is the mean cost of moving a guest to the boundary from the perfect crystal, so a negative one favours the boundary. In the perfect crystal the guest has the lowest of 3 forms that r²SCAN relaxed, in holes that a learned potential proposed or in an atom's place. That cell is fixed, and has 144 sites and 66 k-points. Any of the host's atoms that are gained or lost count at the bulk's energy. The clean boundary has the same cutoffs and k-points.", "method_of_the_resistance": "Landauer transmission at zero bias between two semi-infinite perfect crystals, from plane-wave PAW DFT in our DFT code, in r²SCAN, PBEsol and LAK (the meta-GGA of Lebeda, Aschebrock and Kümmel), all on one structure. The junction's potential comes from a slab of 345 atoms, with about 15 Å or more of each crystal, k-points that span 38 Å or more, a Gaussian smearing of 0.1 eV and no search for lower electronic states. Each crystal's potential comes from a bulk run of its own. The plane waves fade out smoothly around 540 eV in r²SCAN, 510 eV in PBEsol and 570 eV in LAK. The conductance per area, G, is averaged over the electrons' energies at 300 K, with the atoms at rest, and is summed over 52 inequivalent k-points in r²SCAN, on a fixed mesh of 10×10. With G₁ and G₂ the perfect crystals' ballistic conductances, the specific resistance is 1/G − (1/G₁ + 1/G₂)/2, a formula that takes the arriving electrons' directions to be randomised. 1 fΩ m² is 10⁻¹⁵ Ω m². The junction is one boundary of the periodic cell, cut midway to the next on each side, and not relaxed again. The program's second, refined self-consistent run was left out.", "structure_found_by": "The clean boundary is the lowest that r²SCAN relaxed after a search on learned potentials. Each of its repeats was given 2 guests. 2 independent searches, and one more from their best, made 3,996 trials on the learned NEP89 and PET-MAD-XS, many with annealing, that varied the guests' places and the host's atoms. The learned PET-MAD ranked the best, and another learned potential annealed the lowest again. r²SCAN relaxed 10 candidates, and this is the lowest that ended soundly, as the relaxation's mesh ranked them. No larger repeat was tried, and the search kept the boundary to a layer about 10 Å thick. The host could rebuild, so the added resistance includes any change of the host's own form, and the segregation energy any gain that the clean boundary's search had missed.", "tests": "For three lone O and C atoms at such boundaries in Ru and Cu, finer meshes at the boundary changed the segregation energy by at most 0.025 eV (2.5%). A finer sum over k-points, with 15 Å of each crystal in place of 11, changed the added resistance by at most 3% of itself. Thicker grains weren't tested with a guest. Without one, grains about 1.7 times as thick changed the resistance by 7% in MoSi2, by 4% in Cu and by under 2% in seven other conductors. On 15 ordered grain boundaries in 11 conductors, 25 Å of each crystal in the slab changed the resistance by at most 0.5%. As a second code, SIESTA with TBtrans repeated 21 of our smaller general boundaries and faults in PBEsol, on the same structures and by the same formula. Of those, 9 had guests, and all were drawn at random. Our DFT code's whole resistance differed from SIESTA's by a median 0.9%, and by at most 19%.", "lab_check": "We found no usable measurement of what a known amount of an impurity adds to a boundary's resistance. On elemental metals' clean boundaries this method missed its lab check, as in earlier studies, since real polycrystals resisted up to several times as much. These energies haven't been compared with measurements.", "geometry": {"chosen": "At random, from the boundaries with unlike planes on the two sides that fit a small periodic cell, are turned by over 15° and lie over 10° from a symmetric one. It stands for a general boundary, but isn't a draw from a real film's.", "lower grain": {"plane": "(10 -6 -4 1)", "along_x": "[0 -1 1 -2]"}, "upper grain": {"plane": "(8 -6 -2 -9)", "along_x": "[-2 -5 7 0]"}, "disorientation_deg": 70, "that_smallest_equivalent_rotation's_axis_from_the_boundary's_normal_deg": 36, "largest_strain_of_either_grain_in_the_plane_percent": 0.14, "r²SCAN_lattice_constants_A": [2.704, 2.704, 4.262]}, "doubts": ["Some of these results are doubtful; see the notes after them."], "guests_per_nm2": 1.99, "segregation_energy_eV": {"r²SCAN": -2.11, "PBEsol": -2.06, "RPBE": -1.94}, "resistance": {"r²SCAN": {"specific_resistance_fOhm_m2": 0.771, "conductance_per_fOhm_m2": 0.7116, "perfect_crystal's_ballistic_conductance_per_fOhm_m2": {"lower grain": 1.48, "upper grain": 1.69}, "percent_of_channels_reflected": {"lower grain": 52.0, "upper grain": 57.8}, "percent_that_must_reflect_for_want_of_a_channel_at_the_same_wavevector_of_this_cell": {"lower grain": 0.0, "upper grain": 12.0}, "change_in_the_resistance_on_every_other_k_point_percent": 0.5}, "PBEsol": {"specific_resistance_fOhm_m2": 0.772, "conductance_per_fOhm_m2": 0.71, "perfect_crystal's_ballistic_conductance_per_fOhm_m2": {"lower grain": 1.48, "upper grain": 1.68}, "percent_of_channels_reflected": {"lower grain": 51.9, "upper grain": 57.7}, "percent_that_must_reflect_for_want_of_a_channel_at_the_same_wavevector_of_this_cell": {"lower grain": 0.0, "upper grain": 13.0}, "change_in_the_resistance_on_every_other_k_point_percent": 0.3}, "LAK": {"specific_resistance_fOhm_m2": 0.781, "conductance_per_fOhm_m2": 0.7073, "perfect_crystal's_ballistic_conductance_per_fOhm_m2": {"lower grain": 1.48, "upper grain": 1.69}, "percent_of_channels_reflected": {"lower grain": 52.4, "upper grain": 58.1}, "percent_that_must_reflect_for_want_of_a_channel_at_the_same_wavevector_of_this_cell": {"lower grain": 0.0, "upper grain": 12.0}, "change_in_the_resistance_on_every_other_k_point_percent": 0.4}}, "its_range_across_methods_as_percent_of_their_mean": 1.2, "resistivity_that_one_such_boundary_across_a_line_every_10_nm_would_add_uOhm_cm": {"r²SCAN": 7.71, "PBEsol": 7.72, "LAK": 7.81}, "the_clean_boundary": {"r²SCAN_energy_J_m2": 2.21, "specific_resistance_fOhm_m2": {"r²SCAN": 0.76, "PBEsol": 0.763, "LAK": 0.765}}, "added_resistance": {"fOhm_m2": {"r²SCAN": 0.012, "PBEsol": 0.009, "LAK": 0.016}, "as_percent_of_the_clean": {"r²SCAN": 1.6, "PBEsol": 1.2, "LAK": 2.0}, "agreement": "It's within our margin of 1.5% in some of the methods.", "fOhm_m2_on_every_other_k_point": {"r²SCAN": 0.013, "PBEsol": 0.011, "LAK": 0.016}}, "the_boundary": {"about": "In r²SCAN, against the perfect crystal with as many atoms. An atom is disturbed if its dozen or so nearest neighbours lie, as a root mean square, over 0.26 Å from their places on either side. Those counts, the distances and the holes are of the host's atoms alone. A guest's neighbours reach to 1.25 times its shortest bond to another element, allowing for the atoms' sizes.", "guests": [{"height_over_the_boundary's_plane_A": -0.3, "neighbours_A": [["Ru", 1.93], ["Ru", 1.96], ["Ru", 1.96], ["Ru", 1.97]], "Voronoi_volume_A3": 10.3, "Bader_charge_e": -1.01}, {"height_over_the_boundary's_plane_A": 0.2, "neighbours_A": [["Ru", 1.95], ["Ru", 1.98], ["Ru", 2.01], ["Ru", 2.02]], "Voronoi_volume_A3": 10.7, "Bader_charge_e": -0.98}], "the_guest_in_the_bulk": {"sort": "an added atom", "neighbours_A": [["Ru", 2.01], ["Ru", 2.01], ["Ru", 2.01], ["Ru", 2.01], ["Ru", 2.01], ["Ru", 2.01]], "Voronoi_volume_A3": 8.1, "Bader_charge_e": -1.13}, "with_the_guests": {"repeat's_area_A2": 100.7, "excess_volume_A3_per_A2": 0.4, "disturbed_atoms_per_nm2": 38.7, "thickness_of_their_layer_A": 7.0, "change_in_pairs_within_3.24_A_per_nm2": {"Ru–Ru": -19.9}, "shortest_distances_A": {"Ru–Ru": {"here": 2.42, "in_the_bulk": 2.64}}, "roomiest_hole's_distance_to_its_atoms_A": {"here": 2.15, "in_the_bulk": 1.89}}, "clean": {"repeat's_area_A2": 100.7, "excess_volume_A3_per_A2": 0.29, "disturbed_atoms_per_nm2": 38.7, "thickness_of_their_layer_A": 6.9, "change_in_pairs_within_3.24_A_per_nm2": {"Ru–Ru": -16.9}, "shortest_distances_A": {"Ru–Ru": {"here": 2.39, "in_the_bulk": 2.64}}, "roomiest_hole's_distance_to_its_atoms_A": {"here": 2.11, "in_the_bulk": 1.89}}}, "structure": {"repeat_in_the_plane_A": [[9.7382, 0.0, 0.0], [4.1066, 10.3436, 0.0]], "lower_crystal": {"fills_the_heights_below_A": -0.134, "vectors_A": [[-9.7382, 0.0, 0.0], [-4.1066, -10.3436, 0.0], [-3.7427, -2.0334, 0.2681]], "atoms_A": [["Ru", 5.054, 1.687, -1.586], ["Ru", 3.558, 0.169, -0.022]]}, "atoms_between_A": [["Ru", 3.565, 0.168, -0.014], ["Ru", 10.28, 10.175, 0.014], ["Ru", 3.911, 8.488, 0.287], ["Ru", 6.547, 8.135, 0.314], ["Ru", 9.913, 6.444, 0.527], ["Ru", 2.799, 6.113, 0.563], ["Ru", 6.176, 4.418, 0.785], ["Ru", 8.797, 4.065, 0.803], ["Ru", 2.445, 2.378, 1.029], ["Ru", 5.061, 2.047, 1.086], ["Ru", 8.417, 0.352, 1.305], ["Ru", 1.32, 0.011, 1.358], ["Ru", 8.787, 8.663, 1.612], ["Ru", 11.405, 8.321, 1.664], ["Ru", 5.03, 6.627, 1.886], ["Ru", 7.66, 6.278, 1.919], ["Ru", 11.056, 4.587, 2.096], ["Ru", 3.928, 4.253, 2.149], ["Ru", 9.938, 2.2, 2.392], ["Ru", 7.306, 2.553, 2.412], ["Ru", 3.553, 0.508, 2.673], ["Ru", 6.17, 0.196, 2.685], ["Ru", 3.918, 8.853, 2.921], ["Ru", 6.51, 8.49, 2.993], ["Ru", 9.939, 6.791, 3.226], ["Ru", 2.798, 6.491, 3.268], ["Ru", 8.815, 4.411, 3.44], ["Ru", 6.167, 4.766, 3.497], ["Ru", 2.441, 2.692, 3.731], ["Ru", 5.053, 2.394, 3.75], ["Ru", 8.419, 0.693, 3.932], ["Ru", 1.337, 0.332, 4.028], ["Ru", 8.843, 8.999, 4.217], ["Ru", 11.418, 8.694, 4.362], ["Ru", 7.631, 6.618, 4.507], ["Ru", 5.028, 7.057, 4.628], ["Ru", 11.02, 4.869, 4.761], ["Ru", 3.926, 4.648, 4.784], ["Ru", 9.944, 2.521, 5.009], ["Ru", 7.274, 2.932, 5.077], ["Ru", 3.539, 0.871, 5.348], ["Ru", 6.203, 0.571, 5.362], ["Ru", 6.791, 8.778, 5.862], ["Ru", 9.832, 7.135, 5.923], ["Ru", 12.354, 6.767, 5.927], ["Ru", 8.763, 4.783, 5.985], ["Ru", 6.147, 5.272, 6.269], ["Ru", 4.97, 2.895, 6.31], ["Ru", 8.635, 0.273, 6.477], ["Ru", 2.321, 2.928, 6.56], ["Ru", 1.335, 0.416, 6.652], ["N", 8.461, 8.298, 6.696], ["Ru", 4.305, 8.478, 6.775], ["N", 10.27, 10.281, 7.208], ["Ru", 3.675, 5.017, 7.234], ["Ru", 9.457, 2.528, 7.416], ["Ru", 11.398, 8.665, 7.439], ["Ru", 10.765, 5.013, 7.487], ["Ru", 6.848, 1.76, 7.73], ["Ru", 7.681, 6.958, 7.899], ["Ru", 7.979, 4.422, 8.243], ["Ru", 8.801, 9.427, 8.273], ["Ru", 4.197, 1.698, 8.324], ["Ru", 5.117, 6.645, 8.555], ["Ru", 5.493, 3.997, 8.644], ["Ru", 6.12, 9.069, 8.668], ["Ru", 1.609, 1.414, 8.88], ["Ru", 12.129, 6.36, 9.107], ["Ru", 2.732, 3.697, 9.153], ["Ru", 3.529, 8.673, 9.342], ["Ru", 8.782, 0.982, 9.354], ["Ru", 9.495, 5.967, 9.62], ["Ru", 9.916, 3.369, 9.754], ["Ru", 10.644, 8.37, 9.932], ["Ru", 6.141, 0.615, 9.947], ["Ru", 6.861, 5.585, 10.211], ["Ru", 7.278, 2.924, 10.238], ["Ru", 3.507, 0.2, 10.418], ["Ru", 8.008, 7.959, 10.43], ["Ru", 4.275, 5.246, 10.663], ["Ru", 4.635, 2.589, 10.761], ["Ru", 5.017, 10.204, 10.906], ["Ru", 5.394, 7.621, 10.981], ["Ru", 11.412, 4.881, 11.247], ["Ru", 2.039, 2.244, 11.339], ["Ru", 12.128, 9.83, 11.495], ["Ru", 12.518, 7.245, 11.536], ["Ru", 8.772, 4.502, 11.783], ["Ru", 9.154, 1.852, 11.82], ["Ru", 9.488, 9.46, 12.038], ["Ru", 9.89, 6.868, 12.062], ["Ru", 6.154, 4.117, 12.322], ["Ru", 6.515, 1.477, 12.358], ["Ru", 6.886, 9.099, 12.557], ["Ru", 7.27, 6.499, 12.62], ["Ru", 3.532, 3.754, 12.852], ["Ru", 3.899, 1.127, 12.888], ["Ru", 4.267, 8.745, 13.109], ["Ru", 4.651, 6.13, 13.139], ["Ru", 10.638, 3.387, 13.387], ["Ru", 1.276, 0.763, 13.418], ["Ru", 11.386, 8.373, 13.639], ["Ru", 11.765, 5.763, 13.69], ["Ru", 8.018, 3.009, 13.91], ["Ru", 8.4, 0.391, 13.96], ["Ru", 8.766, 8.002, 14.183], ["Ru", 9.141, 5.394, 14.23], ["Ru", 5.396, 2.645, 14.456], ["Ru", 5.775, 0.023, 14.495], ["Ru", 6.143, 7.639, 14.717], ["Ru", 6.517, 5.024, 14.761], ["Ru", 2.777, 2.277, 14.985], ["Ru", 7.261, 9.999, 15.027], ["Ru", 3.525, 7.266, 15.244], ["Ru", 3.9, 4.654, 15.297], ["Ru", 9.895, 1.909, 15.522], ["Ru", 4.641, 9.639, 15.566], ["Ru", 10.637, 6.899, 15.786], ["Ru", 11.015, 4.287, 15.831], ["Ru", 7.273, 1.542, 16.062], ["Ru", 11.758, 9.268, 16.104]], "upper_crystal": {"fills_the_heights_above_A": 16.212, "vectors_A": [[-9.7382, 0.0, 0.0], [-4.1066, -10.3436, 0.0], [0.7426, 4.988, 0.2679]], "atoms_A": [["Ru", 8.015, 6.53, 16.324], ["Ru", 8.393, 3.914, 16.368]]}}, "notes_on_the_results": {"doubts": ["Fewer than two of the independent searches ended on a form that r²SCAN puts within 0.03 J/m² of this one, so a lower one may well exist."]}, "run_times": ["search for the boundary's low forms, on the learned potentials NEP89, PET-MAD-XS and PET-MAD, 3 runs: 3,682 to 3,732 s each on 32 vCPUs (AMD EPYC, Intel Xeon).", "anneals by molecular dynamics, and relaxations with a learned potential, and not DFT (240 atoms): 670 s on one shared H100.", "r²SCAN relaxation of a form of the boundary, in our DFT code, 10 runs (240 atoms): 19 to 32 s each on one H100.", "r²SCAN single points of the grains' perfect crystals, in our DFT code, 2 runs (2 atoms): 10 to 12 s each on one H200.", "r²SCAN relaxation of the clean boundary, in our DFT code (236 atoms): 16 s on one H200.", "relaxations of the guest in the perfect crystal's holes, on the learned potential PET-MAD (145 atoms): 69 s on 32 vCPUs (AMD EPYC).", "r²SCAN relaxation of the guest in the perfect crystal, in our DFT code, 3 runs (144 to 145 atoms): 16 to 20 s each on one H200.", "r²SCAN single point of the perfect supercell, in our DFT code (144 atoms): 56 s on 16 vCPUs (AMD EPYC).", "r²SCAN single point of the guest in the perfect crystal, in our DFT code (145 atoms): 98 s on one H200.", "r²SCAN single point of the perfect supercell, in our DFT code (144 atoms): 72 s on one H200.", "PBEsol relaxation of the bulk, in our DFT code (2 atoms): 8 s on 16 vCPUs (AMD EPYC).", "PBEsol single point of the guest in the perfect crystal, in our DFT code (145 atoms): 56 s on one H200.", "PBEsol single point of the perfect supercell, in our DFT code (144 atoms): 40 s on one H200.", "RPBE relaxation of the bulk, in our DFT code (2 atoms): 9 s on 16 vCPUs (AMD EPYC).", "RPBE single point of the guest in the perfect crystal, in our DFT code (145 atoms): 58 s on one H200.", "RPBE single point of the perfect supercell, in our DFT code (144 atoms): 44 s on one H200.", "r²SCAN single point of the bicrystal with its guests, in our DFT code (240 atoms): 94 s on one H100.", "PBEsol single point of the bicrystal with its guests, in our DFT code (240 atoms): 52 s on one H100.", "PBEsol single points of the grains' perfect crystals, in our DFT code (2 atoms): 13 s on one H200.", "RPBE single point of the bicrystal with its guests, in our DFT code (240 atoms): 56 s on one H100.", "RPBE single points of the grains' perfect crystals, in our DFT code (2 atoms): 9 s on one H200.", "r²SCAN single point of the bicrystal, in our DFT code (236 atoms): 90 s on one H200.", "PBEsol single point of the bicrystal, in our DFT code (236 atoms): 50 s on one H200.", "RPBE single point of the bicrystal, in our DFT code (236 atoms): 46 s on one H200.", "r²SCAN transmission in our DFT code (345 atoms): 348 s on one H100.", "PBEsol transmission in our DFT code (345 atoms): 322 s on one H100.", "LAK transmission in our DFT code (345 atoms): 393 s on one H100.", "r²SCAN transmission in our DFT code (343 atoms): 297 s on one H200.", "PBEsol transmission in our DFT code (343 atoms): 279 s on one H200.", "LAK transmission in our DFT code (343 atoms): 324 s on one H200.", "r²SCAN relaxation of the boundary with its guests taken out again, in our DFT code (236 atoms): 25 s on one H100."]}